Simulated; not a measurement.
{"material": "amorphous MgTiO₃ on GaN", "family": "amorphous insulators on GaN and silicon carbide", "design": {"channel": "GaN", "host": "Mg", "guest": "Ti", "share": 0.5, "nitrogen": 0}, "what": "one periodic stack of amorphous MgTiO₃ and GaN(0001), with two interfaces", "formula": "Ga120Mg24Ti24H18N120O81", "method": "Quenched from the melt with the learned potential PET-MAD, and partly relaxed in r²SCAN with the channel's inner planes held. The barriers use this stack's line-up, HSE06 edges for the channel, and dielectric-dependent PBE0 edges for the vibrating glass. The channel is two mirrored halves, whose backs are capped with hydrogen and face each other across a gap.", "check_against_measurements": {"summary": "Barriers for holes were compared with 18 photoemission values from three groups, mostly of simple oxides on GaN. A change of insulator within one group's values was 0.63 eV off, against 1.03 eV for predicting no change, but among the metal oxides alone it was hardly better than predicting no change. Barriers for electrons failed the same check (1.6 eV off, no better than no change), and oxynitrides, the interface's own dipole and the other properties are unchecked.", "properties": {"barrier for holes": {"bar": "missed, with an error in a change of 0.63 eV, where 0.5 was allowed and predicting no change gives 1.03", "least_change_taken_as_resolved": "0.65 eV"}}, "failed": {"barrier for electrons": "an error in a change of 1.63 eV, against a bar of 0.50 and 1.60 for predicting no change"}}, "known_limit": "Against 12 measured cases on GaN and SiC, ten of this method's conduction edges were within about 0.8 eV, as often high as low. MgO's was about 3 eV too low, and that of an oxide of Al and Ti 1.5 eV too high. So a change in the barrier for electrons between insulators was no better than predicting none.", "caveats": ["By our own rule, a cell is partly crystallised if its cations' strongest Bragg peak is over half a perfect crystal's. Glassy ones have 0.15 to 0.4 of it, and some lie between.", "The hybrid's gaps of these glasses can miss those of real films by about 2 eV either way. Silica's is 9.9 eV against a measured 8.9 (Afanas'ev and Stesmans, 2000), and MgO's barriers on GaN are 2.3 eV for holes and 0.1 for electrons, against a measured 1.2 and 2.8 (Supardan and colleagues, 2019)."], "against_photoemission": "This very pair wasn't compared. In the check's MgO on GaN, the insulator's conduction edge over the channel's valence edge is 2.91 eV below one group's measured value, and the barrier for holes is 1.12 eV above one group's measured value. In the check's TiO₂ on GaN, the insulator's conduction edge over the channel's valence edge is 0.53 eV above one group's measured value, and the barrier for holes is 0.34 eV above one group's measured value. This design may miss by another amount.", "quench_ps": 13.8, "partly_crystallised": false, "strongest_bragg_peak_of_the_cations": 0.316, "barriers_ev": {"electrons": 0.931, "holes": 1.149}, "r2scan_gap_at_one_k_point_ev": 2.323, "largest_force_left_ev_angstrom": 0.088, "structure_from_learned_potential": {"lattice_angstrom": [[9.567, 5.524, 0.0], [-9.567, 5.524, 0.0], [0.0, 0.0, 46.126]], "sites_fractional": [["Ga", 0.0031, 0.5015, 0.6089], ["Ga", 0.1675, 0.8367, 0.609], ["Ga", 0.0032, 0.0059, 0.6079], ["Ga", 0.1701, 0.3361, 0.6058], ["Ga", 0.3364, 0.6703, 0.6076], ["Ga", 0.3342, 0.1694, 0.6074], ["Ga", 0.5002, 0.5017, 0.6071], ["Ga", 0.6683, 0.831, 0.6085], ["Ga", 0.5006, 0.0034, 0.6082], ["Ga", 0.6699, 0.3376, 0.6089], ["Ga", 0.8352, 0.6687, 0.6093], ["Ga", 0.8382, 0.1697, 0.6064], ["N", 0.1682, 0.6702, 0.595], ["N", 0.3335, 0.0015, 0.5942], ["N", 0.1692, 0.1695, 0.5931], ["N", 0.335, 0.5038, 0.5933], ["N", 0.5036, 0.8379, 0.595], ["N", 0.5024, 0.3347, 0.5942], ["N", 0.6688, 0.665, 0.5936], ["N", 0.8342, 0.0004, 0.5945], ["N", 0.6687, 0.1691, 0.5947], ["N", 0.8375, 0.5029, 0.595], ["N", 0.001, 0.8364, 0.595], ["N", 0.0035, 0.3374, 0.5933], ["Ga", 0.1666, 0.6671, 0.5524], ["Ga", 0.3331, 0.9999, 0.552], ["Ga", 0.167, 0.1667, 0.5514], ["Ga", 0.3338, 0.5007, 0.5514], ["Ga", 0.5008, 0.8341, 0.5523], ["Ga", 0.5005, 0.3335, 0.552], ["Ga", 0.6673, 0.6663, 0.5519], ["Ga", 0.8334, 0.9996, 0.552], ["Ga", 0.6666, 0.1671, 0.5522], ["Ga", 0.8339, 0.5005, 0.5525], ["Ga", 1.0, 0.8334, 0.5524], ["Ga", 0.0005, 0.3344, 0.5514], ["N", 0.0, 0.5, 0.5381], ["N", 0.1667, 0.8333, 0.5381], ["N", 0.0, 0.0, 0.5381], ["N", 0.1667, 0.3333, 0.5381], ["N", 0.3333, 0.6667, 0.5381], ["N", 0.3333, 0.1667, 0.5381], ["N", 0.5, 0.5, 0.5381], ["N", 0.6667, 0.8333, 0.5381], ["N", 0.5, 0.0, 0.5381], ["N", 0.6667, 0.3333, 0.5381], ["N", 0.8333, 0.6667, 0.5381], ["N", 0.8333, 0.1667, 0.5381], ["Ga", 0.0, 0.5, 0.4957], ["Ga", 0.1667, 0.8333, 0.4957], ["Ga", 0.0, 0.0, 0.4957], ["Ga", 0.1667, 0.3333, 0.4957], ["Ga", 0.3333, 0.6667, 0.4957], ["Ga", 0.3333, 0.1667, 0.4957], ["Ga", 0.5, 0.5, 0.4957], ["Ga", 0.6667, 0.8333, 0.4957], ["Ga", 0.5, 0.0, 0.4957], ["Ga", 0.6667, 0.3333, 0.4957], ["Ga", 0.8333, 0.6667, 0.4957], ["Ga", 0.8333, 0.1667, 0.4957], ["N", 0.1667, 0.6667, 0.4818], ["N", 0.3333, 1.0, 0.4818], ["N", 0.1667, 0.1667, 0.4818], ["N", 0.3333, 0.5, 0.4818], ["N", 0.5, 0.8333, 0.4818], ["N", 0.5, 0.3333, 0.4818], ["N", 0.6667, 0.6667, 0.4818], ["N", 0.8333, 1.0, 0.4818], ["N", 0.6667, 0.1667, 0.4818], ["N", 0.8333, 0.5, 0.4818], ["N", 0.0, 0.8333, 0.4818], ["N", 1.0, 0.3333, 0.4818], ["Ga", 0.1667, 0.6667, 0.4394], ["Ga", 0.3333, 1.0, 0.4394], ["Ga", 0.1667, 0.1667, 0.4394], ["Ga", 0.3333, 0.5, 0.4394], ["Ga", 0.5, 0.8333, 0.4394], ["Ga", 0.5, 0.3333, 0.4394], ["Ga", 0.6667, 0.6667, 0.4394], ["Ga", 0.8333, 1.0, 0.4394], ["Ga", 0.6667, 0.1667, 0.4394], ["Ga", 0.8333, 0.5, 0.4394], ["Ga", 0.0, 0.8333, 0.4394], ["Ga", 1.0, 0.3333, 0.4394], ["N", 0.0, 0.5, 0.4255], ["N", 0.1667, 0.8333, 0.4255], ["N", 0.0, 0.0, 0.4255], ["N", 0.1667, 0.3333, 0.4255], ["N", 0.3333, 0.6667, 0.4255], ["N", 0.3333, 0.1667, 0.4255], ["N", 0.5, 0.5, 0.4255], ["N", 0.6667, 0.8333, 0.4255], ["N", 0.5, 0.0, 0.4255], ["N", 0.6667, 0.3333, 0.4255], ["N", 0.8333, 0.6667, 0.4255], ["N", 0.8333, 0.1667, 0.4255], ["Ga", 0.0, 0.5, 0.3831], ["Ga", 0.1667, 0.8333, 0.3831], ["Ga", 0.0, 0.0, 0.3831], ["Ga", 0.1667, 0.3333, 0.3831], ["Ga", 0.3333, 0.6667, 0.3831], ["Ga", 0.3333, 0.1667, 0.3831], ["Ga", 0.5, 0.5, 0.3831], ["Ga", 0.6667, 0.8333, 0.3831], ["Ga", 0.5, 0.0, 0.3831], ["Ga", 0.6667, 0.3333, 0.3831], ["Ga", 0.8333, 0.6667, 0.3831], ["Ga", 0.8333, 0.1667, 0.3831], ["N", 0.1667, 0.6667, 0.3692], ["N", 0.3333, 1.0, 0.3692], ["N", 0.1667, 0.1667, 0.3692], ["N", 0.3333, 0.5, 0.3692], ["N", 0.5, 0.8333, 0.3692], ["N", 0.5, 0.3333, 0.3692], ["N", 0.6667, 0.6667, 0.3692], ["N", 0.8333, 1.0, 0.3692], ["N", 0.6667, 0.1667, 0.3692], ["N", 0.8333, 0.5, 0.3692], ["N", 0.0, 0.8333, 0.3692], ["N", 1.0, 0.3333, 0.3692], ["H", 0.3333, 1.0, 0.3471], ["H", 0.1667, 0.1667, 0.3471], ["H", 0.3333, 0.5, 0.3471], ["H", 0.5, 0.8333, 0.3471], ["H", 0.6667, 0.6667, 0.3471], ["H", 0.6667, 0.1667, 0.3471], ["H", 0.8333, 0.5, 0.3471], ["H", 0.0, 0.8333, 0.3471], ["H", 1.0, 0.3333, 0.3471], ["Ga", 0.9929, 0.4984, 0.0018], ["Ga", 0.1645, 0.8339, 0.0004], ["Ga", 0.995, 0.9969, 0.9978], ["Ga", 0.1632, 0.3366, 0.9989], ["Ga", 0.3298, 0.6656, 0.0008], ["Ga", 0.3301, 0.1675, 0.9994], ["Ga", 0.498, 0.4995, 0.0018], ["Ga", 0.6627, 0.8313, 0.9996], ["Ga", 0.4942, 0.996, 0.9994], ["Ga", 0.6599, 0.3302, 0.0016], ["Ga", 0.8295, 0.6653, 0.0023], ["Ga", 0.8326, 0.1654, 0.9971], ["N", 0.1625, 0.6658, 0.0139], ["N", 0.3311, 0.0012, 0.0138], ["N", 0.1613, 0.1669, 0.0121], ["N", 0.3301, 0.4998, 0.0143], ["N", 0.496, 0.8314, 0.0143], ["N", 0.4951, 0.332, 0.0149], ["N", 0.663, 0.666, 0.0147], ["N", 0.8318, 0.0003, 0.0133], ["N", 0.6642, 0.1634, 0.0123], ["N", 0.826, 0.4972, 0.0156], ["N", 0.9986, 0.8336, 0.0138], ["N", 0.9955, 0.331, 0.0136], ["Ga", 0.1664, 0.6668, 0.0564], ["Ga", 0.3336, 0.0006, 0.0561], ["Ga", 0.1657, 0.1666, 0.0553], ["Ga", 0.3325, 0.4998, 0.0564], ["Ga", 0.5, 0.8332, 0.0562], ["Ga", 0.4993, 0.333, 0.0567], ["Ga", 0.6661, 0.667, 0.0567], ["Ga", 0.8337, 0.0005, 0.0555], ["Ga", 0.667, 0.1658, 0.0555], ["Ga", 0.8323, 0.4996, 0.0571], ["Ga", 0.0003, 0.8342, 0.0562], ["Ga", 0.9992, 0.3321, 0.0559], ["N", 0.0, 0.5, 0.0702], ["N", 0.1667, 0.8333, 0.0702], ["N", 0.0, 0.0, 0.0702], ["N", 0.1667, 0.3333, 0.0702], ["N", 0.3333, 0.6667, 0.0702], ["N", 0.3333, 0.1667, 0.0702], ["N", 0.5, 0.5, 0.0702], ["N", 0.6667, 0.8333, 0.0702], ["N", 0.5, 0.0, 0.0702], ["N", 0.6667, 0.3333, 0.0702], ["N", 0.8333, 0.6667, 0.0702], ["N", 0.8333, 0.1667, 0.0702], ["Ga", 0.0, 0.5, 0.1126], ["Ga", 0.1667, 0.8333, 0.1126], ["Ga", 0.0, 0.0, 0.1126], ["Ga", 0.1667, 0.3333, 0.1126], ["Ga", 0.3333, 0.6667, 0.1126], ["Ga", 0.3333, 0.1667, 0.1126], ["Ga", 0.5, 0.5, 0.1126], ["Ga", 0.6667, 0.8333, 0.1126], ["Ga", 0.5, 0.0, 0.1126], ["Ga", 0.6667, 0.3333, 0.1126], ["Ga", 0.8333, 0.6667, 0.1126], ["Ga", 0.8333, 0.1667, 0.1126], ["N", 0.1667, 0.6667, 0.1265], ["N", 0.3333, 1.0, 0.1265], ["N", 0.1667, 0.1667, 0.1265], ["N", 0.3333, 0.5, 0.1265], ["N", 0.5, 0.8333, 0.1265], ["N", 0.5, 0.3333, 0.1265], ["N", 0.6667, 0.6667, 0.1265], ["N", 0.8333, 1.0, 0.1265], ["N", 0.6667, 0.1667, 0.1265], ["N", 0.8333, 0.5, 0.1265], ["N", 0.0, 0.8333, 0.1265], ["N", 1.0, 0.3333, 0.1265], ["Ga", 0.1667, 0.6667, 0.1689], ["Ga", 0.3333, 1.0, 0.1689], ["Ga", 0.1667, 0.1667, 0.1689], ["Ga", 0.3333, 0.5, 0.1689], ["Ga", 0.5, 0.8333, 0.1689], ["Ga", 0.5, 0.3333, 0.1689], ["Ga", 0.6667, 0.6667, 0.1689], ["Ga", 0.8333, 1.0, 0.1689], ["Ga", 0.6667, 0.1667, 0.1689], ["Ga", 0.8333, 0.5, 0.1689], ["Ga", 0.0, 0.8333, 0.1689], ["Ga", 1.0, 0.3333, 0.1689], ["N", 0.0, 0.5, 0.1828], ["N", 0.1667, 0.8333, 0.1828], ["N", 0.0, 0.0, 0.1828], ["N", 0.1667, 0.3333, 0.1828], ["N", 0.3333, 0.6667, 0.1828], ["N", 0.3333, 0.1667, 0.1828], ["N", 0.5, 0.5, 0.1828], ["N", 0.6667, 0.8333, 0.1828], ["N", 0.5, 0.0, 0.1828], ["N", 0.6667, 0.3333, 0.1828], ["N", 0.8333, 0.6667, 0.1828], ["N", 0.8333, 0.1667, 0.1828], ["Ga", 0.0, 0.5, 0.2252], ["Ga", 0.1667, 0.8333, 0.2252], ["Ga", 0.0, 0.0, 0.2252], ["Ga", 0.1667, 0.3333, 0.2252], ["Ga", 0.3333, 0.6667, 0.2252], ["Ga", 0.3333, 0.1667, 0.2252], ["Ga", 0.5, 0.5, 0.2252], ["Ga", 0.6667, 0.8333, 0.2252], ["Ga", 0.5, 0.0, 0.2252], ["Ga", 0.6667, 0.3333, 0.2252], ["Ga", 0.8333, 0.6667, 0.2252], ["Ga", 0.8333, 0.1667, 0.2252], ["N", 0.1667, 0.6667, 0.2391], ["N", 0.3333, 1.0, 0.2391], ["N", 0.1667, 0.1667, 0.2391], ["N", 0.3333, 0.5, 0.2391], ["N", 0.5, 0.8333, 0.2391], ["N", 0.5, 0.3333, 0.2391], ["N", 0.6667, 0.6667, 0.2391], ["N", 0.8333, 1.0, 0.2391], ["N", 0.6667, 0.1667, 0.2391], ["N", 0.8333, 0.5, 0.2391], ["N", 0.0, 0.8333, 0.2391], ["N", 1.0, 0.3333, 0.2391], ["H", 0.3333, 1.0, 0.2612], ["H", 0.1667, 0.1667, 0.2612], ["H", 0.3333, 0.5, 0.2612], ["H", 0.5, 0.8333, 0.2612], ["H", 0.6667, 0.6667, 0.2612], ["H", 0.6667, 0.1667, 0.2612], ["H", 0.8333, 0.5, 0.2612], ["H", 0.0, 0.8333, 0.2612], ["H", 1.0, 0.3333, 0.2612], ["Ti", 0.6968, 0.6909, 0.6737], ["O", 0.5802, 0.1502, 0.7963], ["Ti", 0.3193, 0.8158, 0.9416], ["O", 0.7063, 0.6985, 0.7483], ["Ti", 0.3679, 0.2063, 0.725], ["O", 0.0129, 0.617, 0.7013], ["O", 0.1806, 0.269, 0.8537], ["O", 0.6674, 0.8332, 0.9607], ["O", 0.8633, 0.9442, 0.8509], ["O", 0.9259, 0.2466, 0.8268], ["O", 0.3293, 0.3493, 0.9154], ["O", 0.0322, 0.0277, 0.6476], ["Mg", 0.7473, 0.2567, 0.8307], ["O", 0.1653, 0.3789, 0.9591], ["O", 0.4031, 0.357, 0.8072], ["Ti", 0.3409, 0.498, 0.9414], ["Ti", 0.0233, 0.569, 0.7376], ["Mg", 0.6562, 0.9855, 0.9412], ["O", 0.2056, 0.4996, 0.6913], ["Mg", 0.9457, 0.0903, 0.9322], ["O", 0.5163, 0.6432, 0.6945], ["O", 0.0384, 0.4069, 0.7401], ["O", 0.9522, 0.531, 0.8573], ["O", 0.4163, 0.62, 0.9102], ["O", 0.527, 0.671, 0.8049], ["Mg", 0.2404, 0.1854, 0.8234], ["O", 0.4633, 0.1592, 0.6952], ["Mg", 0.551, 0.8533, 0.8178], ["O", 0.0789, 0.8231, 0.8575], ["O", 0.4996, 0.5131, 0.8575], ["O", 0.2879, 0.0236, 0.744], ["O", 0.377, 0.8611, 0.8136], ["Mg", 0.1062, 0.9277, 0.9325], ["Mg", 0.1192, 0.403, 0.8368], ["O", 0.2533, 0.7924, 0.9065], ["O", 0.2548, 0.0445, 0.7977], ["Mg", 0.821, 0.894, 0.7302], ["O", 0.5158, 0.3323, 0.7441], ["O", 0.6437, 0.3424, 0.9611], ["O", 0.5635, 0.9811, 0.9031], ["Mg", 0.6802, 0.1827, 0.6655], ["O", 0.1622, 0.3268, 0.6464], ["O", 0.4949, 0.03, 0.6484], ["O", 0.3298, 0.1709, 0.6479], ["Mg", 0.53, 0.3609, 0.8399], ["O", 0.4814, 0.965, 0.9594], ["O", 0.7341, 0.9854, 0.799], ["Ti", 0.1374, 0.0461, 0.7683], ["O", 0.862, 0.5547, 0.7535], ["O", 0.4603, 0.1896, 0.9089], ["O", 0.2288, 0.5033, 0.8014], ["Mg", 0.1441, 0.6863, 0.8721], ["O", 0.3366, 0.3221, 0.6965], ["Mg", 0.6656, 0.342, 0.7718], ["O", 0.4167, 0.141, 0.8446], ["O", 0.8199, 0.6531, 0.9623], ["Ti", 0.9532, 0.8491, 0.8741], ["O", 0.6639, 0.5155, 0.6918], ["Ti", 0.8745, 0.242, 0.7282], ["Ti", 0.6753, 0.9539, 0.8794], ["Mg", 0.5098, 0.3487, 0.6691], ["O", 0.2451, 0.5774, 0.8603], ["O", 0.8556, 0.1949, 0.6461], ["O", 0.4874, 0.9246, 0.7496], ["O", 0.5666, 0.7846, 0.8586], ["Ti", 0.7879, 0.4869, 0.8835], ["Ti", 0.7996, 0.4937, 0.9447], ["O", 0.8402, 0.1617, 0.9563], ["Mg", 0.5347, 0.1232, 0.8791], ["O", 0.9325, 0.7825, 0.9106], ["O", 0.3196, 0.6607, 0.9595], ["O", 0.1841, 0.8418, 0.9599], ["O", 0.1804, 0.0305, 0.6912], ["Mg", 0.6662, 0.0575, 0.7667], ["O", 0.6655, 0.072, 0.8523], ["Mg", 0.5502, 0.5302, 0.7273], ["Ti", 0.8474, 0.707, 0.7673], ["Ti", 0.8952, 0.5969, 0.8252], ["O", 0.7518, 0.252, 0.7507], ["O", 0.7438, 0.428, 0.8115], ["O", 0.6692, 0.3279, 0.8648], ["Ti", 0.3684, 0.5462, 0.6708], ["O", 0.6735, 0.3432, 0.6489], ["O", 0.0976, 0.0451, 0.8982], ["Mg", 0.1793, 0.6696, 0.6725], ["O", 0.8152, 0.7046, 0.8056], ["Mg", 0.6676, 0.6843, 0.8357], ["O", 0.3816, 0.4968, 0.7511], ["O", 0.785, 0.95, 0.9098], ["Mg", 0.7982, 0.7974, 0.9391], ["O", 0.4777, 0.4902, 0.6468], ["O", 0.6747, 0.485, 0.9145], ["O", 0.949, 0.4806, 0.9633], ["Mg", 0.2256, 0.6806, 0.7957], ["O", 0.0526, 0.0957, 0.7994], ["O", 0.9786, 0.8889, 0.7545], ["Ti", 0.8936, 0.0698, 0.82], ["O", 0.0386, 0.2611, 0.9078], ["O", 0.1937, 0.7112, 0.7522], ["Mg", 0.9803, 0.3578, 0.9375], ["Mg", 0.8308, 0.5035, 0.6743], ["O", 0.8422, 0.8226, 0.6939], ["O", 0.8476, 0.6727, 0.6497], ["Mg", 0.0075, 0.8558, 0.6696], ["Ti", 0.4082, 0.0416, 0.8124], ["O", 0.4749, 0.4895, 0.9613], ["Ti", 0.1627, 0.1655, 0.6722], ["O", 0.8858, 0.4529, 0.9121], ["O", 0.8003, 0.6491, 0.8607], ["O", 0.1741, 0.8447, 0.6496], ["Ti", 0.4179, 0.6072, 0.8715], ["O", 0.9873, 0.9747, 0.9577], ["O", 0.0463, 0.2224, 0.6951], ["O", 0.3417, 0.1793, 0.9599], ["O", 0.6736, 0.7973, 0.6466], ["O", 0.3156, 0.8596, 0.6955], ["Ti", 0.0097, 0.3293, 0.6674], ["Ti", 0.342, 0.0107, 0.6707], ["Ti", 0.3284, 0.8823, 0.7353], ["Ti", 0.3889, 0.504, 0.7906], ["O", 0.0392, 0.648, 0.8027], ["O", 0.336, 0.6633, 0.6477], ["O", 0.8116, 0.0598, 0.7367], ["Ti", 0.4704, 0.3033, 0.9346], ["Mg", 0.2093, 0.3804, 0.7266], ["O", 0.0141, 0.4953, 0.6497], ["Ti", 0.1699, 0.2314, 0.8922], ["O", 0.8426, 0.3025, 0.6927], ["O", 0.2009, 0.1977, 0.7458]]}, "structure_after_r2scan": {"lattice_angstrom": [[9.567, 5.524, 0.0], [-9.567, 5.524, 0.0], [0.0, 0.0, 46.126]], "sites_fractional": [["Ga", 0.005, 0.5015, 0.6088], ["Ga", 0.1695, 0.8371, 0.609], ["Ga", 0.005, 0.0061, 0.6082], ["Ga", 0.1707, 0.3354, 0.6059], ["Ga", 0.3384, 0.671, 0.6077], ["Ga", 0.3356, 0.1696, 0.6076], ["Ga", 0.5011, 0.5015, 0.6073], ["Ga", 0.6702, 0.831, 0.6088], ["Ga", 0.5021, 0.0037, 0.6083], ["Ga", 0.6716, 0.3376, 0.609], ["Ga", 0.8371, 0.6689, 0.6093], ["Ga", 0.8379, 0.1689, 0.6065], ["N", 0.1698, 0.6703, 0.5951], ["N", 0.3351, 0.002, 0.5943], ["N", 0.1707, 0.1695, 0.5932], ["N", 0.3359, 0.5039, 0.5935], ["N", 0.5057, 0.8383, 0.595], ["N", 0.5038, 0.335, 0.5945], ["N", 0.6701, 0.6648, 0.5939], ["N", 0.8359, 0.0006, 0.5947], ["N", 0.6698, 0.1695, 0.5946], ["N", 0.8392, 0.5031, 0.5951], ["N", 0.0028, 0.8369, 0.5951], ["N", 0.0039, 0.3367, 0.5934], ["Ga", 0.1668, 0.6672, 0.5524], ["Ga", 0.3333, 0.0, 0.5521], ["Ga", 0.1671, 0.1666, 0.5515], ["Ga", 0.3339, 0.5007, 0.5516], ["Ga", 0.5012, 0.8344, 0.5524], ["Ga", 0.5007, 0.3336, 0.5522], ["Ga", 0.6675, 0.6663, 0.552], ["Ga", 0.8336, 0.9996, 0.5522], ["Ga", 0.6667, 0.1672, 0.5522], ["Ga", 0.8341, 0.5006, 0.5526], ["Ga", 0.0002, 0.8335, 0.5525], ["Ga", 0.0005, 0.3343, 0.5515], ["N", 0.0, 0.5, 0.5381], ["N", 0.1667, 0.8333, 0.5381], ["N", 0.0, 0.0, 0.5381], ["N", 0.1667, 0.3333, 0.5381], ["N", 0.3333, 0.6667, 0.5381], ["N", 0.3333, 0.1667, 0.5381], ["N", 0.5, 0.5, 0.5381], ["N", 0.6667, 0.8333, 0.5381], ["N", 0.5, 0.0, 0.5381], ["N", 0.6667, 0.3333, 0.5381], ["N", 0.8333, 0.6667, 0.5381], ["N", 0.8333, 0.1667, 0.5381], ["Ga", 0.0, 0.5, 0.4957], ["Ga", 0.1667, 0.8333, 0.4957], ["Ga", 0.0, 0.0, 0.4957], ["Ga", 0.1667, 0.3333, 0.4957], ["Ga", 0.3333, 0.6667, 0.4957], ["Ga", 0.3333, 0.1667, 0.4957], ["Ga", 0.5, 0.5, 0.4957], ["Ga", 0.6667, 0.8333, 0.4957], ["Ga", 0.5, 0.0, 0.4957], ["Ga", 0.6667, 0.3333, 0.4957], ["Ga", 0.8333, 0.6667, 0.4957], ["Ga", 0.8333, 0.1667, 0.4957], ["N", 0.1667, 0.6667, 0.4818], ["N", 0.3333, 1.0, 0.4818], ["N", 0.1667, 0.1667, 0.4818], ["N", 0.3333, 0.5, 0.4818], ["N", 0.5, 0.8333, 0.4818], ["N", 0.5, 0.3333, 0.4818], ["N", 0.6667, 0.6667, 0.4818], ["N", 0.8333, 1.0, 0.4818], ["N", 0.6667, 0.1667, 0.4818], ["N", 0.8333, 0.5, 0.4818], ["N", 0.0, 0.8333, 0.4818], ["N", 1.0, 0.3333, 0.4818], ["Ga", 0.1667, 0.6667, 0.4394], ["Ga", 0.3333, 1.0, 0.4394], ["Ga", 0.1667, 0.1667, 0.4394], ["Ga", 0.3333, 0.5, 0.4394], ["Ga", 0.5, 0.8333, 0.4394], ["Ga", 0.5, 0.3333, 0.4394], ["Ga", 0.6667, 0.6667, 0.4394], ["Ga", 0.8333, 1.0, 0.4394], ["Ga", 0.6667, 0.1667, 0.4394], ["Ga", 0.8333, 0.5, 0.4394], ["Ga", 0.0, 0.8333, 0.4394], ["Ga", 1.0, 0.3333, 0.4394], ["N", 0.0, 0.5, 0.4255], ["N", 0.1667, 0.8333, 0.4255], ["N", 0.0, 0.0, 0.4255], ["N", 0.1667, 0.3333, 0.4255], ["N", 0.3333, 0.6667, 0.4255], ["N", 0.3333, 0.1667, 0.4255], ["N", 0.5, 0.5, 0.4255], ["N", 0.6667, 0.8333, 0.4255], ["N", 0.5, 0.0, 0.4255], ["N", 0.6667, 0.3333, 0.4255], ["N", 0.8333, 0.6667, 0.4255], ["N", 0.8333, 0.1667, 0.4255], ["Ga", 0.0, 0.5, 0.3831], ["Ga", 0.1667, 0.8333, 0.3831], ["Ga", 0.0, 0.0, 0.3831], ["Ga", 0.1667, 0.3333, 0.3831], ["Ga", 0.3333, 0.6667, 0.3831], ["Ga", 0.3333, 0.1667, 0.3831], ["Ga", 0.5, 0.5, 0.3831], ["Ga", 0.6667, 0.8333, 0.3831], ["Ga", 0.5, 0.0, 0.3831], ["Ga", 0.6667, 0.3333, 0.3831], ["Ga", 0.8333, 0.6667, 0.3831], ["Ga", 0.8333, 0.1667, 0.3831], ["N", 0.1667, 0.6667, 0.3692], ["N", 0.3333, 1.0, 0.3692], ["N", 0.1667, 0.1667, 0.3692], ["N", 0.3333, 0.5, 0.3692], ["N", 0.5, 0.8333, 0.3692], ["N", 0.5, 0.3333, 0.3692], ["N", 0.6667, 0.6667, 0.3692], ["N", 0.8333, 1.0, 0.3692], ["N", 0.6667, 0.1667, 0.3692], ["N", 0.8333, 0.5, 0.3692], ["N", 0.0, 0.8333, 0.3692], ["N", 1.0, 0.3333, 0.3692], ["H", 0.3333, 1.0, 0.3471], ["H", 0.1667, 0.1667, 0.3471], ["H", 0.3333, 0.5, 0.3471], ["H", 0.5, 0.8333, 0.3471], ["H", 0.6667, 0.6667, 0.3471], ["H", 0.6667, 0.1667, 0.3471], ["H", 0.8333, 0.5, 0.3471], ["H", 0.0, 0.8333, 0.3471], ["H", 1.0, 0.3333, 0.3471], ["Ga", 0.9927, 0.4971, 0.0018], ["Ga", 0.1647, 0.8323, 0.0006], ["Ga", 0.9956, 0.9961, 0.9983], ["Ga", 0.1633, 0.3354, 0.9992], ["Ga", 0.3301, 0.6638, 0.0011], ["Ga", 0.3303, 0.1657, 0.9993], ["Ga", 0.4982, 0.4983, 0.0019], ["Ga", 0.6634, 0.8302, 0.9994], ["Ga", 0.4949, 0.9944, 0.9991], ["Ga", 0.6601, 0.3294, 0.0016], ["Ga", 0.8299, 0.6642, 0.0024], ["Ga", 0.8339, 0.1644, 0.9972], ["N", 0.1628, 0.6645, 0.014], ["N", 0.332, 0.9998, 0.0137], ["N", 0.1626, 0.1663, 0.0123], ["N", 0.3305, 0.4984, 0.0144], ["N", 0.4966, 0.8302, 0.0142], ["N", 0.495, 0.3304, 0.0148], ["N", 0.6633, 0.6648, 0.0147], ["N", 0.8321, 0.9992, 0.0134], ["N", 0.6646, 0.1624, 0.0121], ["N", 0.8259, 0.496, 0.0157], ["N", 0.999, 0.8325, 0.0139], ["N", 0.996, 0.3302, 0.0137], ["Ga", 0.1663, 0.6666, 0.0564], ["Ga", 0.3338, 0.0004, 0.056], ["Ga", 0.1659, 0.1666, 0.0553], ["Ga", 0.3326, 0.4996, 0.0565], ["Ga", 0.5001, 0.8332, 0.0562], ["Ga", 0.4992, 0.3328, 0.0567], ["Ga", 0.6661, 0.667, 0.0566], ["Ga", 0.8336, 0.0004, 0.0555], ["Ga", 0.667, 0.1655, 0.0554], ["Ga", 0.8323, 0.4995, 0.0571], ["Ga", 0.0003, 0.834, 0.0562], ["Ga", 0.9992, 0.332, 0.056], ["N", 0.0, 0.5, 0.0702], ["N", 0.1667, 0.8333, 0.0702], ["N", 0.0, 0.0, 0.0702], ["N", 0.1667, 0.3333, 0.0702], ["N", 0.3333, 0.6667, 0.0702], ["N", 0.3333, 0.1667, 0.0702], ["N", 0.5, 0.5, 0.0702], ["N", 0.6667, 0.8333, 0.0702], ["N", 0.5, 0.0, 0.0702], ["N", 0.6667, 0.3333, 0.0702], ["N", 0.8333, 0.6667, 0.0702], ["N", 0.8333, 0.1667, 0.0702], ["Ga", 0.0, 0.5, 0.1126], ["Ga", 0.1667, 0.8333, 0.1126], ["Ga", 0.0, 0.0, 0.1126], ["Ga", 0.1667, 0.3333, 0.1126], ["Ga", 0.3333, 0.6667, 0.1126], ["Ga", 0.3333, 0.1667, 0.1126], ["Ga", 0.5, 0.5, 0.1126], ["Ga", 0.6667, 0.8333, 0.1126], ["Ga", 0.5, 0.0, 0.1126], ["Ga", 0.6667, 0.3333, 0.1126], ["Ga", 0.8333, 0.6667, 0.1126], ["Ga", 0.8333, 0.1667, 0.1126], ["N", 0.1667, 0.6667, 0.1265], ["N", 0.3333, 1.0, 0.1265], ["N", 0.1667, 0.1667, 0.1265], ["N", 0.3333, 0.5, 0.1265], ["N", 0.5, 0.8333, 0.1265], ["N", 0.5, 0.3333, 0.1265], ["N", 0.6667, 0.6667, 0.1265], ["N", 0.8333, 1.0, 0.1265], ["N", 0.6667, 0.1667, 0.1265], ["N", 0.8333, 0.5, 0.1265], ["N", 0.0, 0.8333, 0.1265], ["N", 1.0, 0.3333, 0.1265], ["Ga", 0.1667, 0.6667, 0.1689], ["Ga", 0.3333, 1.0, 0.1689], ["Ga", 0.1667, 0.1667, 0.1689], ["Ga", 0.3333, 0.5, 0.1689], ["Ga", 0.5, 0.8333, 0.1689], ["Ga", 0.5, 0.3333, 0.1689], ["Ga", 0.6667, 0.6667, 0.1689], ["Ga", 0.8333, 1.0, 0.1689], ["Ga", 0.6667, 0.1667, 0.1689], ["Ga", 0.8333, 0.5, 0.1689], ["Ga", 0.0, 0.8333, 0.1689], ["Ga", 1.0, 0.3333, 0.1689], ["N", 0.0, 0.5, 0.1828], ["N", 0.1667, 0.8333, 0.1828], ["N", 0.0, 0.0, 0.1828], ["N", 0.1667, 0.3333, 0.1828], ["N", 0.3333, 0.6667, 0.1828], ["N", 0.3333, 0.1667, 0.1828], ["N", 0.5, 0.5, 0.1828], ["N", 0.6667, 0.8333, 0.1828], ["N", 0.5, 0.0, 0.1828], ["N", 0.6667, 0.3333, 0.1828], ["N", 0.8333, 0.6667, 0.1828], ["N", 0.8333, 0.1667, 0.1828], ["Ga", 0.0, 0.5, 0.2252], ["Ga", 0.1667, 0.8333, 0.2252], ["Ga", 0.0, 0.0, 0.2252], ["Ga", 0.1667, 0.3333, 0.2252], ["Ga", 0.3333, 0.6667, 0.2252], ["Ga", 0.3333, 0.1667, 0.2252], ["Ga", 0.5, 0.5, 0.2252], ["Ga", 0.6667, 0.8333, 0.2252], ["Ga", 0.5, 0.0, 0.2252], ["Ga", 0.6667, 0.3333, 0.2252], ["Ga", 0.8333, 0.6667, 0.2252], ["Ga", 0.8333, 0.1667, 0.2252], ["N", 0.1667, 0.6667, 0.2391], ["N", 0.3333, 1.0, 0.2391], ["N", 0.1667, 0.1667, 0.2391], ["N", 0.3333, 0.5, 0.2391], ["N", 0.5, 0.8333, 0.2391], ["N", 0.5, 0.3333, 0.2391], ["N", 0.6667, 0.6667, 0.2391], ["N", 0.8333, 1.0, 0.2391], ["N", 0.6667, 0.1667, 0.2391], ["N", 0.8333, 0.5, 0.2391], ["N", 0.0, 0.8333, 0.2391], ["N", 1.0, 0.3333, 0.2391], ["H", 0.3333, 1.0, 0.2612], ["H", 0.1667, 0.1667, 0.2612], ["H", 0.3333, 0.5, 0.2612], ["H", 0.5, 0.8333, 0.2612], ["H", 0.6667, 0.6667, 0.2612], ["H", 0.6667, 0.1667, 0.2612], ["H", 0.8333, 0.5, 0.2612], ["H", 0.0, 0.8333, 0.2612], ["H", 1.0, 0.3333, 0.2612], ["Ti", 0.7072, 0.6946, 0.674], ["O", 0.592, 0.1574, 0.7957], ["Ti", 0.3199, 0.8113, 0.9425], ["O", 0.7185, 0.7005, 0.7488], ["Ti", 0.3785, 0.2112, 0.7251], ["O", 0.0211, 0.6188, 0.7009], ["O", 0.1911, 0.2747, 0.8536], ["O", 0.6714, 0.8322, 0.9606], ["O", 0.8723, 0.9567, 0.8514], ["O", 0.9378, 0.2548, 0.8267], ["O", 0.3313, 0.3458, 0.916], ["O", 0.0365, 0.0279, 0.6478], ["Mg", 0.7567, 0.26, 0.8298], ["O", 0.1655, 0.3742, 0.9593], ["O", 0.4154, 0.3675, 0.8074], ["Ti", 0.3405, 0.4938, 0.9416], ["Ti", 0.034, 0.5713, 0.7371], ["Mg", 0.6624, 0.9853, 0.9408], ["O", 0.2229, 0.5081, 0.6919], ["Mg", 0.9544, 0.092, 0.9321], ["O", 0.5303, 0.6506, 0.6951], ["O", 0.0509, 0.4104, 0.7397], ["O", 0.9634, 0.5428, 0.8587], ["O", 0.4157, 0.6151, 0.9103], ["O", 0.5374, 0.6819, 0.806], ["Mg", 0.2541, 0.1936, 0.8234], ["O", 0.4724, 0.1622, 0.6948], ["Mg", 0.5665, 0.8681, 0.8194], ["O", 0.0938, 0.8374, 0.8596], ["O", 0.5104, 0.5204, 0.8578], ["O", 0.2969, 0.028, 0.7441], ["O", 0.3893, 0.8697, 0.814], ["Mg", 0.1161, 0.9364, 0.9337], ["Mg", 0.1323, 0.4091, 0.8362], ["O", 0.2689, 0.7963, 0.9065], ["O", 0.2668, 0.0524, 0.7976], ["Mg", 0.8308, 0.8962, 0.7306], ["O", 0.5276, 0.3371, 0.744], ["O", 0.6424, 0.3414, 0.9612], ["O", 0.5952, 0.0067, 0.9024], ["Mg", 0.6776, 0.1838, 0.6671], ["O", 0.1592, 0.3223, 0.6461], ["O", 0.4973, 0.0316, 0.6483], ["O", 0.3331, 0.173, 0.648], ["Mg", 0.5415, 0.3687, 0.8399], ["O", 0.4836, 0.9593, 0.9591], ["O", 0.7481, 0.9931, 0.7983], ["Ti", 0.1486, 0.0529, 0.7684], ["O", 0.8779, 0.5605, 0.7544], ["O", 0.4679, 0.1922, 0.9086], ["O", 0.2402, 0.5112, 0.801], ["Mg", 0.1576, 0.6967, 0.8717], ["O", 0.3441, 0.3229, 0.6968], ["Mg", 0.6797, 0.3487, 0.7715], ["O", 0.4289, 0.1499, 0.8442], ["O", 0.8213, 0.6517, 0.9625], ["Ti", 0.9619, 0.8546, 0.8754], ["O", 0.6714, 0.5187, 0.6917], ["Ti", 0.8863, 0.2447, 0.7278], ["Ti", 0.6962, 0.9647, 0.8785], ["Mg", 0.5139, 0.3513, 0.6692], ["O", 0.2549, 0.584, 0.8597], ["O", 0.8518, 0.1916, 0.6464], ["O", 0.4956, 0.9299, 0.7495], ["O", 0.5778, 0.7921, 0.86], ["Ti", 0.7984, 0.4921, 0.8836], ["Ti", 0.7994, 0.4923, 0.9446], ["O", 0.8444, 0.16, 0.9565], ["Mg", 0.5473, 0.1308, 0.8784], ["O", 0.945, 0.7862, 0.9115], ["O", 0.32, 0.6556, 0.96], ["O", 0.1846, 0.8384, 0.9601], ["O", 0.1861, 0.0324, 0.6912], ["Mg", 0.6763, 0.0622, 0.7661], ["O", 0.6715, 0.0713, 0.8498], ["Mg", 0.562, 0.5358, 0.7277], ["Ti", 0.8609, 0.7123, 0.7678], ["Ti", 0.9047, 0.6029, 0.8258], ["O", 0.7674, 0.2587, 0.7509], ["O", 0.7569, 0.4334, 0.8115], ["O", 0.6814, 0.3337, 0.8645], ["Ti", 0.3822, 0.5589, 0.6712], ["O", 0.6772, 0.3449, 0.6491], ["O", 0.1021, 0.0516, 0.8998], ["Mg", 0.1861, 0.671, 0.6726], ["O", 0.8241, 0.7088, 0.806], ["Mg", 0.677, 0.6908, 0.836], ["O", 0.3951, 0.5044, 0.7513], ["O", 0.7961, 0.9478, 0.9096], ["Mg", 0.8055, 0.7987, 0.9392], ["O", 0.4791, 0.4904, 0.6471], ["O", 0.6819, 0.4897, 0.9143], ["O", 0.948, 0.4772, 0.9636], ["Mg", 0.2378, 0.6895, 0.7959], ["O", 0.0655, 0.1038, 0.7995], ["O", 0.9891, 0.8943, 0.7549], ["Ti", 0.9054, 0.0782, 0.8197], ["O", 0.042, 0.2648, 0.9074], ["O", 0.201, 0.7156, 0.7525], ["Mg", 0.9792, 0.3558, 0.9374], ["Mg", 0.8372, 0.5047, 0.6742], ["O", 0.8522, 0.8257, 0.6942], ["O", 0.8542, 0.674, 0.6496], ["Mg", 0.0152, 0.8582, 0.6696], ["Ti", 0.4211, 0.0497, 0.8121], ["O", 0.4739, 0.4841, 0.9616], ["Ti", 0.1676, 0.1678, 0.6724], ["O", 0.8875, 0.4495, 0.9125], ["O", 0.8116, 0.6582, 0.8609], ["O", 0.1792, 0.8463, 0.6496], ["Ti", 0.4271, 0.6138, 0.8715], ["O", 0.991, 0.975, 0.9584], ["O", 0.0516, 0.2259, 0.695], ["O", 0.3392, 0.1695, 0.9596], ["O", 0.6788, 0.7976, 0.6468], ["O", 0.3215, 0.8633, 0.6956], ["Ti", 0.0071, 0.3244, 0.6665], ["Ti", 0.3454, 0.012, 0.6709], ["Ti", 0.3357, 0.8862, 0.7354], ["Ti", 0.4019, 0.5147, 0.7908], ["O", 0.0545, 0.6612, 0.8048], ["O", 0.3425, 0.6705, 0.6477], ["O", 0.8196, 0.0618, 0.7362], ["Ti", 0.47, 0.2988, 0.935], ["Mg", 0.223, 0.3878, 0.7267], ["O", 0.0185, 0.4935, 0.6496], ["Ti", 0.1744, 0.2357, 0.8921], ["O", 0.8481, 0.3055, 0.6929], ["O", 0.2128, 0.2044, 0.746]]}, "definitions": "The barrier for holes is the channel's valence edge less the insulator's, and that for electrons is the insulator's conduction edge less the channel's. By our own rule, the glass's valence edge passes over one filled level for every 20 anions, which in oxides usually puts it 0.2 to 0.7 eV under the highest, and with nitrogen can put it further. Its conduction edge passes over up to as many empty levels that are spread over fewer than ten atoms.", "run_times": ["r²SCAN and HSE06 on the channel's crystal (4 atoms): 11 s on 16 vCPUs (Intel Xeon).", "melt, quench and vibrations of the glass with PET-MAD, 6 runs (115 atoms): 2,374 to 3,459 s each on 4 vCPUs (AMD EPYC).", "r²SCAN relaxation of the glass in the DFT code, 6 runs (115 atoms): 113 to 442 s each on 16 vCPUs (AMD EPYC, Intel Xeon).", "levels of the glass in the DFT code, once with HSE06 and twice with dielectric-dependent PBE0, 6 runs (115 atoms): 313 to 863 s each on 16 vCPUs (AMD EPYC, Intel Xeon).", "melt and quench of the insulator on the channel with PET-MAD, 10 runs (297 atoms): 1,488 to 5,029 s each on 16 vCPUs (AMD EPYC, Intel Xeon).", "r²SCAN relaxation of the stack in the DFT code, 10 runs (387 atoms): 340 to 1,315 s each on 16 vCPUs (AMD EPYC, Intel Xeon)."]}